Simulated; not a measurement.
{"formula": "C12H24Br2CaN6O7", "space_group": "C2", "property": "electric field gradients and quadrupole couplings", "method": {"name": "r²SCAN+rVV10", "program": "dft", "known_error": "In our tests on 74 crystals, 83 quadrupole couplings of various elements lay typically 10% from the measured ones, and within 25% four times in five, though small ones can be far off."}, "notes": ["The gradients are for atoms at rest. Vzz is the tensor's principal value of largest size. A coupling is the size of eQVzz/h, for the isotope's tabulated quadrupole moment Q (Stone, IAEA, INDC(NDS)-0833, 2021). A site's number counts its element's sites in the structure's order.", "Our tests had no ²H, and no ¹⁴N in a molecule. Where water or a CH₃, NH₃ or NH₄ group turns, a measured coupling is an average, and can be far smaller.", "The remaining notes are on the crystal's structure and ground state.", "The gap in r²SCAN+rVV10 is typically 20 to 30% too narrow, by our tests."], "caution": "Some of these results are doubtful; see the notes after them.", "structure": {"cell": {"a": 20.806, "b": 5.025, "c": 10.994, "beta": 116.54}, "sites": [["Ca", "2a", 0, 0.0146, 0], ["C", "4c", 0.0744, 0.5194, 0.9181], ["C", "4c", 0.099, 0.39, 0.8201], ["C", "4c", 0.1791, 0.325, 0.8983], ["C", "4c", 0.2107, 0.2025, 0.8143], ["C", "4c", 0.2244, 0.9172, 0.6811], ["C", "4c", 0.2305, 0.7824, 0.2018], ["O", "2b", 0, 0.9662, 0.5], ["O", "4c", 0.0603, 0.7636, 0.9036], ["O", "4c", 0.0727, 0.3703, 0.008], ["O", "4c", 0.0903, 0.9436, 0.226], ["N", "4c", 0.0858, 0.5706, 0.7049], ["N", "4c", 0.1832, 0.9729, 0.7408], ["N", "4c", 0.2229, 0.5986, 0.2864], ["H", "4c", 0.0331, 0.0832, 0.4856], ["H", "4c", 0.0341, 0.6406, 0.6613], ["H", "4c", 0.0685, 0.2072, 0.7794], ["H", "4c", 0.0791, 0.7987, 0.2724], ["H", "4c", 0.0991, 0.0962, 0.2868], ["H", "4c", 0.0934, 0.4761, 0.6292], ["H", "4c", 0.1207, 0.7386, 0.7316], ["H", "4c", 0.1839, 0.1915, 0.9805], ["H", "4c", 0.1832, 0.5956, 0.316], ["H", "4c", 0.1934, 0.9454, 0.1607], ["H", "4c", 0.2083, 0.5067, 0.9456], ["H", "4c", 0.2173, 0.7507, 0.6142], ["Br", "4c", 0.0981, 0.4331, 0.4187]], "relaxed_in": "r²SCAN+rVV10", "starting_structure": "a measured one from the Crystallography Open Database"}, "values": {"sites": {"Ca": {"Vzz_1e21_V_per_m2": -1.49, "asymmetry": 0.11, "isotope": "43Ca", "quadrupole_coupling_size_MHz": 1.47, "highest_NQR_line_MHz": 0.315}, "C1": {"Vzz_1e21_V_per_m2": 3.79, "asymmetry": 0.19}, "C2": {"Vzz_1e21_V_per_m2": 3.45, "asymmetry": 0.21}, "C3": {"Vzz_1e21_V_per_m2": 1.05, "asymmetry": 0.84}, "C4": {"Vzz_1e21_V_per_m2": -1.5, "asymmetry": 0.06}, "C5": {"Vzz_1e21_V_per_m2": -2.05, "asymmetry": 0.06}, "C6": {"Vzz_1e21_V_per_m2": -2.3, "asymmetry": 0.53}, "O1": {"Vzz_1e21_V_per_m2": -15.2, "asymmetry": 0.81, "isotope": "17O", "quadrupole_coupling_size_MHz": 9.39, "highest_NQR_line_MHz": 2.56}, "O2": {"Vzz_1e21_V_per_m2": -12.7, "asymmetry": 0.5, "isotope": "17O", "quadrupole_coupling_size_MHz": 7.87, "highest_NQR_line_MHz": 2.26}, "O3": {"Vzz_1e21_V_per_m2": -13.1, "asymmetry": 0.53, "isotope": "17O", "quadrupole_coupling_size_MHz": 8.1, "highest_NQR_line_MHz": 2.31}, "O4": {"Vzz_1e21_V_per_m2": -13.9, "asymmetry": 0.81, "isotope": "17O", "quadrupole_coupling_size_MHz": 8.59, "highest_NQR_line_MHz": 2.34}, "N1": {"Vzz_1e21_V_per_m2": -2.34, "asymmetry": 0.96, "isotope": "14N", "quadrupole_coupling_size_MHz": 1.16, "highest_NQR_line_MHz": 1.15}, "N2": {"Vzz_1e21_V_per_m2": -6.59, "asymmetry": 0.27, "isotope": "14N", "quadrupole_coupling_size_MHz": 3.26, "highest_NQR_line_MHz": 2.66}, "N3": {"Vzz_1e21_V_per_m2": -4.22, "asymmetry": 0.23, "isotope": "14N", "quadrupole_coupling_size_MHz": 2.09, "highest_NQR_line_MHz": 1.68}, "H1": {"Vzz_1e21_V_per_m2": 4.01, "asymmetry": 0.12, "isotope": "2H", "quadrupole_coupling_size_MHz": 0.277, "highest_NQR_line_MHz": 0.216}, "H2": {"Vzz_1e21_V_per_m2": 3.14, "asymmetry": 0.03, "isotope": "2H", "quadrupole_coupling_size_MHz": 0.217, "highest_NQR_line_MHz": 0.165}, "H3": {"Vzz_1e21_V_per_m2": 2.62, "asymmetry": 0.06, "isotope": "2H", "quadrupole_coupling_size_MHz": 0.181, "highest_NQR_line_MHz": 0.139}, "H4": {"Vzz_1e21_V_per_m2": 3.79, "asymmetry": 0.11, "isotope": "2H", "quadrupole_coupling_size_MHz": 0.262, "highest_NQR_line_MHz": 0.203}, "H5": {"Vzz_1e21_V_per_m2": 3.62, "asymmetry": 0.12, "isotope": "2H", "quadrupole_coupling_size_MHz": 0.25, "highest_NQR_line_MHz": 0.195}, "H6": {"Vzz_1e21_V_per_m2": 2.93, "asymmetry": 0.02, "isotope": "2H", "quadrupole_coupling_size_MHz": 0.203, "highest_NQR_line_MHz": 0.153}, "H7": {"Vzz_1e21_V_per_m2": 1.76, "asymmetry": 0.03, "isotope": "2H", "quadrupole_coupling_size_MHz": 0.122, "highest_NQR_line_MHz": 0.092}, "H8": {"Vzz_1e21_V_per_m2": 2.74, "asymmetry": 0.04, "isotope": "2H", "quadrupole_coupling_size_MHz": 0.189, "highest_NQR_line_MHz": 0.144}, "H9": {"Vzz_1e21_V_per_m2": 3.43, "asymmetry": 0.12, "isotope": "2H", "quadrupole_coupling_size_MHz": 0.237, "highest_NQR_line_MHz": 0.185}, "H10": {"Vzz_1e21_V_per_m2": 2.97, "asymmetry": 0.09, "isotope": "2H", "quadrupole_coupling_size_MHz": 0.205, "highest_NQR_line_MHz": 0.158}, "H11": {"Vzz_1e21_V_per_m2": 2.74, "asymmetry": 0.05, "isotope": "2H", "quadrupole_coupling_size_MHz": 0.189, "highest_NQR_line_MHz": 0.144}, "H12": {"Vzz_1e21_V_per_m2": 2.87, "asymmetry": 0.1, "isotope": "2H", "quadrupole_coupling_size_MHz": 0.198, "highest_NQR_line_MHz": 0.154}, "Br": {"Vzz_1e21_V_per_m2": 4.98, "asymmetry": 0.84, "Vzz_axis": "at 75° to the line to its nearest atom, an H", "isotope": "79Br", "quadrupole_coupling_size_MHz": 37.2, "highest_NQR_line_MHz": 20.7}}}, "ground_state": {"method": "r²SCAN+rVV10", "program": "dft", "energy_above_hull_meV_per_atom": 126, "magnetic_order": "none"}, "notes_on_the_results": {"notes": ["By Löwdin's projections, Br's p orbital along the axis of Vzz holds 1.85 electrons, and the two across it 1.90 each on average. These counts move charge from anions to cations, so they compare only between sites with like neighbours, and to about 0.03 electron. In our tests an imbalance of under 0.2 electron followed the gradient poorly.", "Where the asymmetry is near 1, Vzz's sign and axis say little."]}, "run_times": {"this_property": ["r²SCAN+rVV10 single point with electric field gradients (52 atoms, 80 k-points): 28 s on 16 vCPUs (AMD EPYC).", "r²SCAN+rVV10 single point (52 atoms, 80 k-points): 37 s on 16 vCPUs (AMD EPYC).", "Together these used 17 vCPU-minutes."]}}